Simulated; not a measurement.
{"formula": "Cs2HgSb4S8", "space_group": "P-1", "property": "Bader charges", "method": {"name": "r²SCAN+rVV10, with Bader's analysis of the density", "program": "our DFT code", "known_error": "In our tests on over 100 crystals, our DFT code's and VASP's mean charges of an element differed by 0.01 e in the median, and by about 0.3 e at most, in perchlorates, where our DFT code's match a calculation with all the electrons."}, "notes": ["Sites are numbered by element in the order of the structure's list, and are given only where an element's atoms differ by 0.05 e or more.", "A Bader charge is not an oxidation state: in a salt it's usually smaller, and in an alloy it also counts how the atoms share the space.", "Our own script averages the atoms' charges, and gives any maximum of the density on a bond between two like atoms of a non-metal or metalloid to those atoms.", "The values leave out spin–orbit coupling.", "The remaining notes are on the crystal's structure and ground state.", "The gap in r²SCAN+rVV10 is typically 20 to 30% too narrow, by our tests."], "values": {"mean_charges_e": {"Cs": 0.84, "Hg": 0.53, "Sb": 1.19, "S": -0.87}, "charges_of_unlike_sites_e": {"Sb1": 1.18, "Sb2": 1.16, "Sb3": 1.2, "Sb4": 1.23, "S1": -0.95, "S2": -0.85, "S3": -0.82, "S4": -0.89, "S5": -0.9, "S6": -0.87, "S7": -0.83, "S8": -0.88}, "mean_basin_volumes_Å3": {"Cs": 38.5, "Hg": 24.1, "Sb": 24.9, "S": 31.2}}, "structure": {"cell": {"a": 7.397, "b": 10.677, "c": 11.761, "alpha": 99.04, "beta": 92.97, "gamma": 92.27}, "sites": [["Cs", "2i", 0.2286, 0.3979, 0.379], ["Cs", "2i", 0.245, 0.9758, 0.6168], ["Hg", "2i", 0.3093, 0.3398, 0.7213], ["Sb", "2i", 0.0966, 0.3271, 0.9943], ["Sb", "2i", 0.2085, 0.7567, 0.2803], ["Sb", "2i", 0.2904, 0.0387, 0.109], ["Sb", "2i", 0.3946, 0.67, 0.9442], ["S", "2i", 0.0117, 0.2565, 0.5808], ["S", "2i", 0.0321, 0.1765, 0.1305], ["S", "2i", 0.1749, 0.5396, 0.8054], ["S", "2i", 0.2437, 0.9921, 0.307], ["S", "2i", 0.2923, 0.1846, 0.883], ["S", "2i", 0.3468, 0.4651, 0.1075], ["S", "2i", 0.4569, 0.7228, 0.4146], ["S", "2i", 0.4734, 0.8067, 0.7981]], "relaxed_in": "r²SCAN+rVV10", "starting_structure": "a measured one from the Crystallography Open Database"}, "ground_state": {"method": "r²SCAN+rVV10", "program": "our DFT code", "energy_above_hull_meV_per_atom": 5, "magnetic_order": "none"}, "run_times": {"this_property": ["Our DFT code, r²SCAN+rVV10 single point with Bader charges (30 atoms, 48 k-points): 48 s on 16 vCPUs (AMD EPYC)."]}}